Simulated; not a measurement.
{"formula": "YSc4As5", "space_group": "Immm", "property": "plasma frequency and Fermi velocity", "method": {"name": "r²SCAN", "program": "The DFT code and BoltzTraP2 26.3.1", "known_error": "In our tests on 28 metals, its plasma frequencies missed the measured ones by 13% in the median and were mostly too high, most of all in the magnets Fe and FeSn, at 1.7 and 2.6 times the measured."}, "notes": ["BoltzTraP2 interpolated the bands from 420 irreducible k-points. The sums over the Fermi surface are at 300 K, without spin–orbit coupling. The plasma frequency is Drude's, unscreened. All electrons are taken to have one mean free path λ, which isn't calculated. Correlations that make electrons heavier are left out."], "values": {"plasma_frequency_eV": 2.38, "rms_fermi_velocity_1e5_m_per_s": 6.77, "resistivity_times_mean_free_path_1e-16_ohm_m2": 59.7, "lowest_plasma_frequency_eV": 2.36, "highest_plasma_frequency_eV": 2.4, "resistivity_times_mean_free_path_along_best_axis_1e-16_ohm_m2": 58.9, "resistivity_times_mean_free_path_along_worst_axis_1e-16_ohm_m2": 60.9}, "structure": {"cell": {"a": 3.922, "b": 5.567, "c": 19.594}, "sites": [["Y", "2a", 0, 0, 0], ["Sc", "4i", 0, 0, 0.2025], ["Sc", "4i", 0, 0, 0.3989], ["As", "2d", 0.5, 0, 0.5], ["As", "4j", 0.5, 0, 0.1059], ["As", "4j", 0.5, 0, 0.3006]], "relaxed_in": "r²SCAN", "starting_structure": "a calculated one from the Alexandria database"}, "ground_state": {"method": "r²SCAN", "program": "dft", "energy_above_hull_meV_per_atom": 21, "magnetic_order": "none"}, "notes_on_the_results": {"notes": ["The plasma frequency is 2.40 eV along b, 2.40 along a and 2.36 along c, with a root mean square of 2.38. On their own k-mesh, these sums have 0.10 states per eV and atom at the Fermi level.", "The resistivity times λ is 58.9 × 10⁻¹⁶ Ω m² along a, 59.3 along b and 60.9 along c, with a harmonic mean of 59.7."]}, "run_times": {"this_property": ["r²SCAN single point with band energies, 5 runs (10 atoms, 240 k-points): from 10 s (bands at 65 k-points) to 15 s (bands at 420 k-points) on 16 vCPUs (AMD EPYC), summing to 64 s.", "BoltzTraP2, band interpolation and Boltzmann transport, 3 runs (10 atoms, 5 bands): from 4 s (65 irreducible k-points) to 4 s (420 irreducible k-points) on 4 vCPUs (Intel Xeon), summing to 12 s.", "Together these used 18 vCPU-minutes."]}}